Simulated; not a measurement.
{"material": "amorphous La₅₃Ti₃₅Y₁₂ oxide", "nominal_atomic_percent": {"La": 19.81, "O": 62.62, "Ti": 13.08, "Y": 4.49}, "how_its_cells_were_made": "The learned potential PET-MAD-S 1.6 cooled 6 melts of about 99 atoms (starting temperature 3900 to 4400 K) at 85 to 97 K/ps, with its pressure corrected to DFT's, to 45% of their starting temperature, and then to 300 K in a few ps. VASP, in r²SCAN+rVV10 without spin, then relaxed each glass's atoms and volume at 0 K. Springs kept the hot anions from pairing. So fast a quench leaves more disorder than a real glass has, and the composition may really crystallise or unmix.", "cell": "Number 5 of 6. One cell's values scatter about the glass's.", "atoms_in_the_cell": {"La": 20, "O": 62, "Ti": 13, "Y": 4}, "structure": {"method": "A learned potential's quench, last relaxed in r²SCAN+rVV10 by our DFT code.", "cubic_cell_side_angstrom": 11.273, "positions_angstrom": {"La": [[0.99, 6.24, 1.63], [8.96, 0.64, 10.8], [8.45, 1.17, 4.11], [3.35, 4.11, 9.44], [9.08, 10.97, 7.3], [6.68, 8.31, 4.49], [8.29, 6.78, 7.93], [3.58, 0.62, 3.65], [0.72, 6.15, 6.35], [10.37, 9.1, 3.76], [8.95, 7.75, 0.3], [9.94, 3.29, 7.59], [9.35, 3.94, 1.14], [8.71, 5.38, 4.15], [4.36, 4.64, 4.87], [6.21, 9.87, 9.31], [2.79, 8.36, 4.2], [6.33, 2.24, 7.65], [6.0, 6.08, 1.62], [0.73, 3.46, 4.13]], "O": [[2.2, 1.88, 8.58], [8.15, 10.21, 3.35], [10.34, 9.97, 10.62], [6.86, 3.77, 0.65], [10.65, 1.25, 8.95], [7.1, 8.32, 1.98], [10.28, 11.02, 5.2], [8.43, 9.07, 8.45], [4.5, 1.83, 1.6], [5.31, 10.33, 2.29], [10.87, 8.19, 1.64], [1.75, 5.89, 10.56], [4.22, 3.24, 7.04], [2.95, 10.66, 1.52], [4.16, 6.23, 8.66], [10.76, 4.93, 2.8], [10.3, 4.43, 5.54], [4.87, 8.49, 11.07], [1.4, 0.65, 11.14], [8.4, 1.8, 6.44], [1.77, 9.48, 9.84], [2.73, 2.79, 0.03], [8.65, 3.2, 10.07], [10.37, 5.51, 7.97], [7.41, 6.1, 10.23], [7.54, 10.04, 0.04], [0.64, 10.31, 7.28], [0.6, 1.85, 6.01], [0.76, 7.39, 4.3], [1.82, 1.86, 2.47], [5.05, 0.1, 7.74], [5.68, 1.14, 4.99], [7.61, 4.4, 7.96], [4.08, 5.0, 0.48], [7.6, 3.22, 3.22], [5.06, 3.94, 2.72], [1.52, 10.37, 4.28], [7.37, 1.02, 1.69], [5.62, 3.42, 9.53], [1.15, 7.14, 8.43], [10.09, 7.29, 9.62], [6.28, 5.99, 4.19], [2.52, 4.71, 2.84], [1.84, 4.19, 6.43], [4.57, 9.68, 5.06], [2.77, 0.48, 6.25], [0.5, 3.81, 9.39], [4.46, 7.78, 2.66], [7.14, 10.29, 6.07], [6.16, 7.53, 6.95], [3.08, 2.63, 4.74], [3.93, 8.89, 8.2], [8.88, 7.56, 5.15], [10.33, 2.2, 2.89], [8.3, 5.94, 1.89], [10.57, 5.59, 0.06], [4.13, 0.16, 10.3], [10.89, 10.98, 2.01], [3.42, 6.78, 5.83], [7.54, 0.52, 8.95], [2.45, 8.17, 1.0], [10.8, 2.22, 0.23]], "Ti": [[3.52, 3.72, 1.58], [0.7, 2.04, 9.88], [7.21, 4.29, 9.84], [3.26, 0.92, 0.35], [4.14, 9.05, 1.34], [5.48, 10.94, 6.0], [0.23, 1.36, 1.74], [4.42, 7.37, 7.31], [7.05, 10.19, 1.83], [2.59, 2.43, 6.57], [0.84, 0.03, 5.75], [6.38, 2.65, 1.94], [0.07, 5.8, 9.65]], "Y": [[2.95, 7.65, 10.0], [0.9, 9.81, 0.62], [11.17, 8.99, 8.89], [2.85, 10.94, 8.42]]}}, "density": {"method": "The volume that VASP's r²SCAN+rVV10 gave after the learned potential's quench.", "known_error": "It was 4% from the measured density (root mean square) in 45 oxide glasses and dense films.", "g_per_cm3": 5.5}, "thermal_conductivity": {"method": "Calculated by the harmonic theory of Allen and Feldman, in r²SCAN+rVV10 without spin, by our plane-wave PAW DFT code. That relaxed the cell's atoms again at its volume, to 0.003 eV/Å, and found its force constants by perturbation theory, at 500 eV and Γ. They were interpolated to 4×4×4 wavevectors, with the long-ranged forces of the Born charges. A mode's diffusivity sums its couplings to the others by the heat flux, and we gave that sum's delta function a Gaussian's standard deviation of 0.98 meV, which is four spacings of the lower half of the modes. The modes have Bose–Einstein statistics, and the structure is frozen at every temperature. Anharmonicity, the long free paths of sound waves, any electrons' heat and a film's interfaces are left out.", "known_error": "It usually reads low, and it failed its check on films. For about 55 bulk oxide glasses at room temperature, it gave a median 0.8 of the measured value, and 0.65 to 1.1 for eight in ten. About a quarter of those were measured as diffusivities, which we multiplied by our own heat capacities. For 19 oxide and nitride films the median was 0.8 too, but that range was 0.5 to 1.6, and it predicted the changes between one laboratory's films no better than assuming none. In–Zn and In–Ga–Zn oxides read 0.45 to 0.75, and no oxide of Hf or Zr could be checked. Other temperatures are nearly unchecked, and the cold values can be much lower still, as Si₃N₄'s was at 100 K.", "at_300_k_w_per_m_k": 0.781, "along_x_y_and_z_at_300_k_w_per_m_k": [0.758, 0.822, 0.762], "by_temperature_w_per_m_k": {"100 K": 0.401, "150 K": 0.551, "200 K": 0.657, "250 K": 0.73, "300 K": 0.781, "400 K": 0.843, "500 K": 0.877, "600 K": 0.897}}, "dielectric_response": {"method": "Perturbation theory in r²SCAN+rVV10 by our DFT code, on a shifted 2×2×2 mesh, with the ions' part from the harmonic modes at Γ. One soft mode can dominate that part in a cell.", "known_error": "These weren't themselves checked against measurements. In 356 oxide cells both constants were a median 2% above those of a method in VASP, whose static constant erred by about 25% against measured oxides. That one was 1.6 to 1.8 times too high for five of nine films with much La or Zr, and only 0.4 to 0.6 of the four highest measured constants, those of Nb₂O₅, SrTa₂O₆, LaLuO₃ and a bismuth borate.", "electronic_dielectric_constant": 4.43, "static_dielectric_constant": 24.5, "mean_born_charges_e": {"La": 4.23, "O": -2.51, "Ti": 4.31, "Y": 3.78}}, "run_times": ["r²SCAN+rVV10 relaxation, perturbation theory with a field and Allen–Feldman sums in our DFT code (99 atoms): 672 s on 16 vCPUs (AMD EPYC)."]}